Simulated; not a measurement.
{"formula": "EuS", "space_group": "Fm-3m", "property": "the optical frequencies, with the atoms that move in each", "method": {"name": "lattice dynamics at Γ, starting from the crystal as relaxed in vdW-DF2", "program": "VASP 6.6.1", "run_in": "vdW-DF2", "as_run": ["VASP calculated the vibrations at Γ from displacements in vdW-DF2, for the relaxed crystal, in its magnetic order."], "in_general": "The harmonic frequencies at the zone centre of the primitive cell are calculated in the ground state's own method and magnetic order, for a metal or an insulator. They leave out the longitudinal shift, anharmonicity and the rest of the zone, so they can't show that a crystal is stable. Against 15 or more crystals' measurements, r²SCAN's and HSE06's highest frequency was typically 2 or 3% off, more if soft. Our DFT code gives the force constants, or VASP the forces on displaced atoms, from which our own scripts take them. The scripts impose the crystal's symmetry and the acoustic sum rule, and find the modes.", "caveats": ["The ground state's runs didn't search the filling of the open d or f shell, so a state of lower energy, perhaps with a gap, may have been missed."]}, "notes": ["VASP calculated the vibrations at Γ from displacements in vdW-DF2, for the relaxed crystal, in its magnetic order."], "structure": {"cell": {"a": 6.018}, "sites": [["Eu", "4a", 0, 0, 0], ["S", "4b", 0.5, 0.5, 0.5]], "relaxed_in": "vdW-DF2", "starting_structure": "a measured one from the Crystallography Open Database"}, "values": {"lowest_optical_vibration_at_Γ_in_cm⁻¹": 176, "highest_vibration_at_Γ_without_the_longitudinal_shift_in_cm⁻¹": 176}, "notes_on_the_results": {"notes": ["Optical vibrations at Γ in cm⁻¹: 176 (×3). Its kinetic energy is 83% S and 17% Eu.", "Each element's frequency in cm⁻¹, if one of its atoms moved in every primitive cell, all in step, with the other atoms held, as a root mean square over sites and directions: Eu 74 and S 160. The root mean square of all the frequencies at Γ, with the three acoustic ones as zero, is 125 cm⁻¹."]}, "run_times": {"this_calculation": ["VASP, vdW-DF2 forces in one displaced cell for Γ phonons, 2 runs (2 atoms, 16×16×16 k-mesh, spin-polarised): 3.6 to 4.0 min each on 16 vCPUs (AMD EPYC)."]}}